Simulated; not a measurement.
{"formula": "SrV2O6", "space_group": "C2/m", "property": "point defect", "of": {"defect": "Cl on O's site", "site": ["O", "4i", 0.3184, 0, 0.8488]}, "method": {"name": "r²SCAN supercell at one k-point, searched from several starting structures in PBEsol, relaxed in VASP, given its energies by single points in our DFT code, corrected for its size, and set against HSE06's band edges", "program": "VASP 6.6.1 for the supercells' structures, with our DFT code for their energies, our DFT code for the band edges and the permittivity, and pydefect 0.10.1 for the correction", "known_error": "Twenty donors' levels were 0.15 eV from measured ones on average, but the seven deeper than 0.1 eV were 0.4 off and the worst 1.4; formation energies were 0.5 eV off for Schottky and Frenkel pairs, nearly all in halides, and a like calculation of neutral oxygen vacancies was 0.8 eV off. All those tests but the oxygen vacancies' had VASP's energies for the supercells, and not our DFT code's. The cells weren't relaxed again in our DFT code, which would usually change the energies only slightly. A capture's relaxation and emission peak are more sensitive to that."}, "notes": ["Only the nearest neighbours are listed, so longer bonds may be left out. In such a compound of V, HSE06's gap may be too wide as well as too narrow, and the levels' depths err with it. The edges' error also passes into the formation energies of charged states, and of those with a shallow or localised carrier.", "The remaining notes are on the crystal's structure and ground state.", "In our tests on thirteen oxides of pentavalent V, the gap in r²SCAN was from 13% narrower than the measured one to 30% wider, and more often wider."], "caution": "Some of these results are doubtful; see the notes after them.", "values": {"host_band_gap_eV": 4.0, "stable_charges": [1, 0], "further_charges_may_be_stable": true, "transition_levels": [{"charges": "+1/0", "above_valence_band_eV": 2.57, "below_conduction_band_eV": 1.43}], "formation_energy_with_fermi_level_at_valence_band_top_eV": {"+1": -1.77, "0": 0.8}, "formation_energy_with_fermi_level_in_mid_gap_eV": 0.23, "growth_for_these_energies": {"favours_the_defect": "most", "chemical_potentials_from_elements_at_0_K_eV": {"Cl": -1.2, "O": -1.27}, "in_equilibrium_with": ["the phases into which the crystal would decompose, in its place", "Cl₂ gas at 1000 K and 1 bar", "solid V₂O₅ from our own calculations", "solid Sr₂V₂O₇", "solid SrV₆O₁₅ from the Materials Project"]}, "unpaired_electrons": {"+1": 0, "0": 1}, "capture_of_a_carrier": {"charge_before": 0, "captures": "hole", "zero_phonon_line_eV": 2.57, "relaxation_energy_eV": null, "mean_phonon_energy_meV": null, "huang_rhys_factor": null, "classical_barrier_to_nonradiative_capture_eV": null, "emission_peak_if_radiative_eV": null, "emission_width_at_300_K_eV": null}}, "structure": {"cell": {"a": 9.298, "b": 3.635, "c": 7.397, "beta": 109.35}, "sites": [["Sr", "2a", 0, 0, 0], ["V", "4i", 0.1858, 0, 0.6307], ["O", "4i", 0.0244, 0, 0.6794], ["O", "4i", 0.3019, 0, 0.4355], ["O", "4i", 0.3184, 0, 0.8488]], "relaxed_in": "r²SCAN", "starting_structure": "a calculated one from the Alexandria database"}, "ground_state": {"method": "r²SCAN", "program": "our DFT code", "energy_above_hull_meV_per_atom": 33, "magnetic_order": "none"}, "notes_on_the_results": {"notes": ["The perfect crystal gains by a distortion that a defect or a carrier set off in another calculation, so it is probably unstable at 0 K, and these numbers are for the undistorted form.", "Charges from +1 to −1 were calculated, in a supercell of 72 atoms whose images lie 9.8 Å apart. There, at one mean-value k-point, away from Γ, VASP relaxed eleven defect structures with PBEsol, and then, with r²SCAN, the best at each charge that the defect held. A relaxation stops, often at its first step in the second functional, once it is predicted to gain under 4 meV more in the first or 8 meV in the second, and that gain is counted. One that runs out of steps may have up to 50 meV left. The size correction (after Kumagai and Oba) uses a static permittivity of 9 to 32 by axis. Of three sites it is on the one that is lowest at a charge of +1, by 0.34 and 1.22 eV in PBEsol. Its other charges were started only there, and on another site its levels may differ.", "Aligned by the mean electrostatic potential, HSE06's valence-band top lies 0.67 eV below r²SCAN's, and its conduction-band bottom 0.52 eV above r²SCAN's, whose gap is 2.80 eV with the supercell's settings. Unless it is said below, a deep level stays put while those edges move, so its depth changes by that edge's shift.", "The formation energies and levels are from single points in our DFT code with r²SCAN, at the same k-point, on the structures that VASP relaxed: the perfect cell's and the defect's at charges of +1 and 0, and also as the trapped electron distorts it. The elements' energies are our DFT code's too, as the chemical potentials are. The structures, the spins, the orbitals that decide which states count and the relaxation that follows a capture are VASP's. So are r²SCAN's own gap and band edges above, and the energy by which the perfect crystal traps a carrier, which therefore compares only roughly with the energies here.", "At a charge of +1, it has 1 V at 2.55 Å, 3 Sr at 2.79 to 2.98 Å and 3 O at 2.88 to 2.99 Å, where O had 1 V at 1.67 Å, 2 Sr at 2.48 Å and 3 O at 2.60 to 2.72 Å, and lies 0.4 Å off the site. At a charge of 0, with one unpaired electron and 68% of the atoms' spin on one V, it has 1 V at 2.64 Å, 3 Sr at 2.82 to 2.94 Å and 3 O at 2.88 to 3.00 Å, where O had 1 V at 1.67 Å, 2 Sr at 2.48 Å and 3 O at 2.60 to 2.72 Å, and lies 0.4 Å off the site.", "These energies put the crystal 29 meV per atom above its competing phases of other formulas, which is within the functional's error, so it is taken as level with them, which narrows the chemical potentials' range or fixes them.", "At a charge of 0 the defect can capture a hole from the valence-band top, which frees 2.57 eV. The energy that the atoms then give to phonons is too sensitive to the small forces that were left on the initial structure, so it isn't given, and nor is what follows from it. Any error in HSE06's gap passes into these energies. The hole is taken from its band's edge, though by this method it first traps itself in this crystal, by 0.70 eV, which would lower the zero-phonon line by as much.", "At a charge of −1 the extra electrons spread widely from each of the search's usual starting structures that settled in PBEsol, whose conduction band lies too low. A DX centre isn't ruled out.", "Cl₂ and O₂ are taken as no richer than at 1000 K and 1 bar, and all else is at 0 K. With the Fermi level less than 1.77 eV above the valence-band top its energy is below zero, so it would form until it had pushed the Fermi level back. The supercell's shape and volume were held, and the strain around this Cl reaches its images, so the formation energies may be too high or too low.", "The remaining notes are on the crystal's structure and ground state.", "The crystal lies 33 meV per atom above another structure of this formula, a measured one (COD 1540209) in space group Pnma."]}, "run_times": {"this_property": ["Our DFT code, r²SCAN single point (9 atoms, 100 k-points): 10 s on 4 vCPUs (Intel Xeon).", "Our DFT code, HSE06 single point with band energies (9 atoms, 100 k-points, bands at 2 k-points): 44 s on 16 vCPUs (AMD EPYC).", "Our DFT code, r²SCAN single point with band energies (9 atoms, 192 k-points, bands at 4 k-points): 12 s on 4 vCPUs (Intel Xeon).", "Our DFT code, r²SCAN DFPT Γ-point phonons, permittivity and Born charges with their ground state (9 atoms, 120 k-points, further k-points of its own for the field's response): 17 s on 16 vCPUs (AMD EPYC).", "pydefect, finite-size charge corrections, 17 runs: 2 to 4 s each on 4 vCPUs, summing to 37 s.", "Our DFT code, r²SCAN single point, 4 runs (72 atoms, 1 k-point): from 34 s to 75 s (spin-polarised) on 4 vCPUs (Intel Xeon), summing to 3.2 min.", "Our DFT code, r²SCAN single point with band energies (9 atoms, 192 k-points, bands at 18 k-points): 16 s on 4 vCPUs (Intel Xeon).", "Its runs, timed or not, include those on the perfect crystal, and any on an element, but not those behind its hull of competing phases."]}}